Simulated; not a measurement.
{"material": "amorphous Fe₇₁Ta₁₇B₁₂", "nominal_atomic_percent": {"B": 12.0, "Fe": 71.0, "Ta": 17.0}, "how_its_cells_were_made": "The learned potential PET-OMat-S 1.0 cooled 4 melts of about 100 atoms (starting temperature 3300 to 4100 K) at 92 to 110 K/ps, with its pressure corrected to DFT's, to 45% of their starting temperature, and then to 300 K in a few ps. VASP, in r²SCAN at one k-point, with collinear spin from a ferromagnetic start, then relaxed each glass's atoms and volume at 0 K. So fast a quench leaves more disorder than a real glass has, and the composition may really crystallise or unmix.", "cell": "Number 3 of 4. One cell's values scatter about the glass's.", "atoms_in_the_cell": {"B": 12, "Fe": 69, "Ta": 16}, "structure": {"method": "A learned potential's quench, relaxed in r²SCAN by VASP.", "cubic_cell_side_angstrom": 10.531, "positions_angstrom": {"B": [[2.93, 1.19, 3.74], [5.6, 7.49, 0.67], [0.41, 9.2, 5.68], [4.38, 4.96, 2.71], [4.26, 0.21, 0.7], [1.67, 2.34, 0.99], [5.04, 7.19, 5.11], [3.93, 8.41, 4.56], [3.09, 2.94, 0.16], [8.29, 7.31, 5.78], [8.66, 8.66, 1.08], [9.2, 4.86, 2.57]], "Fe": [[9.47, 2.95, 3.86], [2.43, 5.35, 8.07], [2.46, 4.27, 1.67], [1.61, 5.81, 10.2], [6.07, 9.71, 0.15], [6.3, 7.02, 6.72], [2.49, 8.31, 2.83], [10.33, 1.32, 0.46], [5.6, 5.7, 10.05], [3.81, 3.76, 9.02], [8.15, 0.07, 1.45], [3.49, 3.87, 6.37], [6.23, 8.13, 8.83], [0.04, 3.59, 1.56], [7.57, 7.33, 0.05], [4.77, 1.69, 9.89], [8.67, 7.4, 8.06], [7.62, 4.34, 3.9], [4.9, 7.27, 3.01], [10.06, 7.54, 10.2], [8.11, 3.29, 7.95], [9.42, 5.91, 4.35], [1.86, 8.12, 0.28], [3.58, 6.37, 1.21], [9.92, 0.76, 2.79], [3.68, 6.51, 6.5], [9.19, 3.36, 9.95], [0.83, 4.49, 3.88], [10.2, 7.31, 6.29], [2.91, 6.09, 3.95], [6.51, 3.55, 9.88], [0.67, 7.5, 4.16], [9.92, 9.6, 7.4], [3.67, 1.92, 1.88], [5.39, 5.01, 7.73], [6.8, 8.57, 2.22], [10.14, 3.47, 6.11], [7.5, 1.45, 9.74], [0.01, 9.0, 1.86], [7.74, 5.49, 9.05], [5.75, 3.02, 3.06], [5.87, 0.06, 8.41], [7.34, 2.69, 5.51], [5.99, 8.98, 4.7], [8.88, 7.07, 2.28], [2.25, 1.38, 9.56], [3.17, 3.53, 3.8], [3.42, 9.8, 9.32], [1.8, 2.05, 5.42], [7.06, 6.9, 4.25], [1.17, 3.53, 9.87], [1.65, 3.02, 7.56], [3.67, 1.33, 7.44], [6.05, 1.26, 1.43], [4.79, 3.86, 0.92], [4.47, 8.92, 6.99], [4.04, 8.73, 1.0], [5.75, 0.51, 6.04], [1.27, 2.14, 3.01], [1.28, 5.48, 5.99], [7.97, 1.09, 7.27], [9.21, 5.38, 0.5], [1.68, 10.49, 7.15], [2.23, 8.19, 5.66], [3.4, 10.37, 5.3], [4.55, 2.09, 4.99], [0.69, 9.9, 9.63], [5.77, 2.58, 7.54], [1.29, 10.2, 4.06]], "Ta": [[10.29, 5.11, 8.28], [7.47, 9.31, 6.62], [9.86, 0.83, 5.45], [7.97, 5.16, 6.36], [2.01, 0.02, 1.43], [1.34, 7.81, 8.06], [4.61, 10.25, 3.02], [6.6, 5.57, 1.9], [9.03, 8.92, 4.16], [5.35, 4.91, 4.86], [3.91, 7.12, 9.18], [0.76, 6.28, 1.95], [10.25, 1.62, 8.4], [8.06, 2.84, 1.64], [7.31, 0.73, 3.87], [8.55, 9.74, 9.5]]}}, "density": {"method": "The volume that VASP's r²SCAN gave after the learned potential's quench.", "known_error": "Against 31 measured amorphous metals it was 3% high on average, and its root-mean-square error in a change was 9%.", "g_per_cm3": 9.78}}